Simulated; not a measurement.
{"formula": "YAg3In2", "space_group": "C2/m", "property": "electric field gradients and quadrupole couplings", "method": {"name": "r²SCAN", "program": "dft", "known_error": "In our tests on 74 crystals, 83 quadrupole couplings of various elements lay typically 10% from the measured ones, and within 25% four times in five, though small ones can be far off."}, "notes": ["The gradients are for atoms at rest. Vzz is the tensor's principal value of largest size. A coupling is the size of eQVzz/h, for the isotope's tabulated quadrupole moment Q (Stone, IAEA, INDC(NDS)-0833, 2021). A site's number counts its element's sites in the structure's order.", "Spin–orbit coupling is left out, which can move the gradients at and beside In. In our tests it moved some heavy elements' by next to nothing, and Bi's in Bi₂Se₃ by over half."], "caution": "Some of these results are doubtful; see the notes after them.", "structure": {"cell": {"a": 17.125, "b": 4.598, "c": 6.727, "beta": 104.5}, "sites": [["Y", "4i", 0.1163, 0, 0.156], ["Ag", "4i", 0.0712, 0, 0.6628], ["Ag", "4i", 0.3045, 0, 0.0801], ["Ag", "4i", 0.371, 0, 0.5049], ["In", "4i", 0.2339, 0, 0.6595], ["In", "4i", 0.4829, 0, 0.2]], "relaxed_in": "r²SCAN", "starting_structure": "a calculated one from the Alexandria database"}, "values": {"sites": {"Y": {"Vzz_1e21_V_per_m2": 1.94, "asymmetry": 0.4}, "Ag1": {"Vzz_1e21_V_per_m2": 7.52, "asymmetry": 0.29}, "Ag2": {"Vzz_1e21_V_per_m2": -5.03, "asymmetry": 0.16}, "Ag3": {"Vzz_1e21_V_per_m2": 3.02, "asymmetry": 0.0}, "In1": {"Vzz_1e21_V_per_m2": -10.6, "asymmetry": 0.16, "Vzz_axis": "at 43° to its shortest bond (to Ag)", "isotope": "115In", "quadrupole_coupling_size_MHz": 198, "highest_NQR_line_MHz": 32.9}, "In2": {"Vzz_1e21_V_per_m2": 10.2, "asymmetry": 0.4, "Vzz_axis": "along c (towards a neighbouring In)", "isotope": "115In", "quadrupole_coupling_size_MHz": 190, "highest_NQR_line_MHz": 31.3}}}, "ground_state": {"method": "r²SCAN", "program": "dft", "energy_above_hull_meV_per_atom": 32, "magnetic_order": "none"}, "notes_on_the_results": {"notes": ["By Löwdin's projections, In1's p orbital along the axis of Vzz holds 1.01 electrons, and the two across it 0.82 each on average; In2's p orbital along the axis of Vzz holds 0.74 electrons, and the two across it 0.97 each on average. These counts move charge from anions to cations, so they compare only between sites with like neighbours, and to about 0.03 electron. In our tests such counts followed large changes of a gradient, but not always those of about 10%.", "At Y, Ag1, Ag2 and Ag3, a coarser mesh of k-points may change the gradient by up to a quarter, or by 0.04 × 10²¹ V/m² where it is small."]}, "run_times": {"this_property": ["r²SCAN single point with electric field gradients, 2 runs (12 atoms): 11 s (405 k-points) and 36 s (768 k-points) on 16 vCPUs.", "r²SCAN single point (12 atoms, 405 k-points): 27 s on 16 vCPUs (Intel Xeon).", "Together these used 20 vCPU-minutes."]}}